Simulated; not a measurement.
{"material": "amorphous In₇₂Ga₂₃Zn₅ oxide", "family": "amorphous oxide semiconductors", "design": {"base": "In", "second": "Zn", "second_percent": 5, "third": "Ga", "third_percent": 23, "fourth": null, "fourth_percent": 0}, "nominal_atomic_percent": {"Ga": 9.29, "In": 29.09, "O": 59.6, "Zn": 2.02}, "method": "The learned potential PET-MAD-S 1.6 cooled 6 melts of about 99 atoms (starting temperature 3300 to 3900 K) at 72 to 260 K/ps, with its pressure corrected to DFT's, to 45% of their starting temperature, and then to 300 K in a few ps. r²SCAN+rVV10 then relaxed each glass's atoms and volume at 0 K. Springs kept the hot anions from pairing. So fast a quench leaves more disorder than a real glass has, and the composition may really crystallise or unmix. VASP then calculated the cells in r²SCAN+rVV10 at one k-point, without spin. A cell counts as relaxed if no force is over 0.15 eV/Å. A learned potential proposes how the ions follow a strain or a field, and directions in which it slides are pinned. That can leave one cell's modulus a fifth too high. The moduli are Voigt's averages, an upper bound. Neighbours are counted within 1.32 times the cation's usual distance to its three nearest anions, and their means are over the cations. The mean bond length averages each kind of bond's median. The formation energy is from the elements' crystals and molecules, whose runs had their own cutoff and k-meshes, with no correction. The electrons' responses are plain r²SCAN's. ε∞ is from our DFT code, by perturbation theory on a 3×3×3 mesh, with the cells as VASP had relaxed them. The ions' part of κ is VASP's, with Born charges from a finite field at one k-point. The spectrum is VASP's, of independent electrons on a 3×3×3 mesh, with the empty bands raised by HSE06's shift. Tauc's line is fitted where α is 30,000 to 200,000 per cm, and no gap is given where it ends well below the cells' lowest transitions. The index is at 633 nm, from our DFT code's ε∞, with that spectrum's dispersion.", "check_against_measurements": {"summary": "Against measurements on dense films and bulk glasses of oxides and oxynitrides, this method's mean error, and its root-mean-square error in a change, were: density 1% low and 5% (45 cases); Young's modulus 18% low and 21% (29 cases); index 1% high and 3% (34 cases); dielectric constant κ 3% low and 37% (76 cases); Tauc gap 13% low and 23% (31 cases, and 1 with no value). Over amorphous materials of all sorts, they were 1% high and 2% for 50 bond lengths, and 1% high and 13% for 53 coordination numbers. No formation energy or thermal conductivity was compared. Those cases had ε∞ from VASP's finite field at one k-point, so the index and κ with our DFT code's ε∞ haven't been compared with measurements.", "properties": {"density": {"bar": "met", "least_change_taken_as_resolved": "12%"}, "Young's modulus": {"bar": "missed, with an error in a change of 21% (23% among films), against a bar of 11% and 64% for predicting no change", "least_change_taken_as_resolved": "26%"}, "refractive index": {"bar": "missed, with an error in a change of 4.1% among films, against a bar of 3.5% and 19% for predicting no change", "least_change_taken_as_resolved": "7%"}, "dielectric constant κ": {"bar": "missed, with an error in a change of 37% (45% among films), against a bar of 15% and 90% for predicting no change", "least_change_taken_as_resolved": "57%"}, "mean bond length": {"bar": "missed, with an error in a change of 2.7% among films, against a bar of 2% and 22% for predicting no change", "least_change_taken_as_resolved": "4%"}, "mean coordination number": {"bar": "missed, with an error in a change of 13% (15% among films), against a bar of 10% and 69% for predicting no change", "least_change_taken_as_resolved": "17%"}}}, "density_g_per_cm3": {"mean": 6.457, "standard_error": 0.036, "cells": 6}, "youngs_modulus_gpa": {"mean": 109.629, "standard_error": 3.855, "cells": 6}, "refractive_index": {"mean": 2.139, "standard_error": 0.01, "cells": 4}, "static_dielectric_constant": {"mean": 14.737, "standard_error": 0.818, "cells": 4}, "mean_coordination": {"mean": 5.3, "standard_error": 0.041, "cells": 6}, "mean_bond_length_angstrom": {"mean": 2.1, "standard_error": 0.003, "cells": 6}, "formation_energy_ev_per_atom": {"mean": -1.814, "standard_error": 0.007, "cells": 6}, "reuss_lower_bound_on_youngs_modulus_gpa": 103.429, "neighbours": {"Ga": {"O": {"number": 4.527, "median_distance_angstrom": 1.89}}, "In": {"O": {"number": 5.607, "median_distance_angstrom": 2.159}}, "O": {"Ga": {"number": 0.703, "median_distance_angstrom": 1.89}, "In": {"number": 2.74, "median_distance_angstrom": 2.159}, "Zn": {"number": 0.15, "median_distance_angstrom": 2.0}}, "Zn": {"O": {"number": 4.417, "median_distance_angstrom": 2.0}}}, "notes_on_the_results": {"remarks": ["3 of the 6 melts showed Bragg peaks at first, and ended amorphous only when cooled again, faster.", "HSE06's highest filled and lowest empty levels at Γ, which may be a defect's, lie 2.40, 2.11, 2.30, 2.33 eV apart in the cells. It puts the six levels on each side of the gap 1.10 eV further apart, on average, than r²SCAN does.", "No Tauc gap is given, since the fitted line ends below the cells' lowest transitions.", "The cells' own indices are 2.116, 2.159, 2.153, 2.128, and those cells' mean density is 6.447 g/cm³."]}, "run_times": ["r²SCAN response to a field in our DFT code, 4 runs (99 atoms): 26 to 34 s each on one H100."]}